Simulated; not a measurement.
{"formula": "ZrSe2", "space_group": "P-3m1", "property": "point defect", "of": {"defect": "Al on Zr's site"}, "method": {"name": "HSE06 supercell at one k-point, with the atoms held where r²SCAN+rVV10 left them after a search in PBEsol, and corrected for its size", "program": "VASP 6.6.1, with our DFT code for the band gap and the permittivities, and pydefect 0.10.1 for the correction", "known_error": "Only two deep acceptors' levels were checked, which were 0.06 and 0.13 eV deeper than measured."}, "notes": ["Charges from +1 to −1 were calculated, in a supercell of 54 atoms whose images lie 11.4 Å apart. There, at one mean-value k-point, away from Γ, VASP relaxed six defect structures with PBEsol, and then, with r²SCAN+rVV10, the best at each charge that the defect held. A relaxation stops, often at its first step in the second functional, once it is predicted to gain under 4 meV more in the first or 8 meV in the second, and that gain is counted. One that runs out of steps may have up to 50 meV left. The size correction (after Kumagai and Oba) uses a static permittivity of 7 to 58 by axis.", "Only the nearest neighbours are listed, so longer bonds may be left out.", "A shallow level's depth isn't the hybrid's own, since the model takes its mass and permittivity from the study in r²SCAN."], "caution": "Some of these results are doubtful; see the notes after them.", "structure": {"cell": {"a": 3.788, "c": 6.183}, "sites": [["Zr", "1a", 0, 0, 0], ["Se", "2d", "1/3", "2/3", 0.2537]], "relaxed_in": "r²SCAN+rVV10", "starting_structure": "a calculated one from the Materials Project"}, "values": {"host_band_gap_eV": 0.96, "stable_charges": [0, -1], "transition_levels": [{"charges": "0/-1", "above_valence_band_eV": 0.0, "below_conduction_band_eV": 0.96, "kind": "shallow acceptor"}]}, "ground_state": {"method": "r²SCAN+rVV10", "program": "our DFT code", "energy_above_hull_meV_per_atom": 0, "magnetic_order": "none"}, "notes_on_the_results": {"notes": ["VASP then ran HSE06 on two of the defect's structures and on the perfect cell, with the atoms held. Those are the states that were stable in r²SCAN or might become so, and the hybrid hasn't tested any other charge. The valence-band top is the perfect cell's highest level, moved by r²SCAN's step from its k-point to the true top, and the gap of 1.0 eV is HSE06's by our DFT code.", "As the Fermi level rises through the gap, the defect's charge goes from 0 to −1. (0/−1) is shallow: no deeper state of its hole was found, and a hydrogen-like model with a calculated band mass of 0.46 free-electron masses binds it by under 0.01 eV. No positive state was found to be stable in the gap.", "Counting from the valence-band top, the study from r²SCAN+rVV10's energies, in the same gap, has (0/−1) shallow, under 0.01 eV from the valence-band top by a hydrogen-like model.", "At a charge of −1, it has 6 Se at 2.59 Å, where Zr had 6 Se at 2.69 Å.", "In HSE06 some of the charge is in a band at a charge of 0, so that state is left out.", "These further numbers aren't settled. A state at a charge of 0 isn't counted, since some of the charge is in a band. If it is counted, then by HSE06's own states, at 0 and −1, (0/−1) lies 0.06 eV inside the valence band. The energy of so spread a hole depends on the cell. At its one k-point, the perfect crystal's highest filled level lies 0.25 eV below the valence-band top, and the hole gains up to 0.09 eV by exchange with itself.", "The remaining notes are on the crystal's structure and ground state.", "At its size, the gap in r²SCAN+rVV10 is typically 20 to 40% too narrow, by our tests, and can be under half the real one."]}, "run_times": {"this_property": ["Our DFT code, r²SCAN single point, 2 runs (3 atoms): 5 s (144 k-points) and 7 s (576 k-points) on 4 vCPUs (Intel Xeon).", "Our DFT code, r²SCAN single point with band energies, 4 runs (3 atoms): from 4 s (320 k-points, bands at 12 k-points) to 9 s (320 k-points, bands at 33 k-points) on 4 vCPUs, summing to 25 s.", "Our DFT code, HSE06 single point with band energies (3 atoms, 240 k-points, bands at 3 k-points): 26 s on 16 vCPUs (AMD EPYC).", "Our DFT code, r²SCAN DFPT Γ-point phonons, permittivity and Born charges with their ground state (3 atoms, 320 k-points, 1,352-point k-mesh for the density and further k-points of its own for the field's response): 45 s on 4 vCPUs (AMD EPYC).", "pydefect, finite-size charge corrections, 9 runs: 2 to 3 s each on 4 vCPUs, summing to 25 s.", "Its runs, timed or not, include those on the perfect crystal, and the semilocal search for the defect's structures."]}}